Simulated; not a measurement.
{"formula": "La4IrO7", "space_group": "C2/m", "property": "band gap", "method": {"name": "HSE06, without phonons or spin–orbit coupling", "program": "dft", "known_error": "In our tests HSE06 and r²SCAN disagreed on which magnets are half-metals, as on Co₂MnSi and Co₂FeSi, and we have no test of one spin's gap against measurement."}, "notes": ["HSE06 exaggerates a metal's splitting of the spins, and can make a half-metal of one that really has no such gap, or no moments.", "The calculation keeps the crystal's symmetry, so it could miss a gap that needs orbitals or charges to order, or atoms to pair.", "Spin–orbit coupling, which is left out, can open a gap in a partly filled 4d or 5d shell.", "An atomic sphere holds only a third to three quarters of a 4d or 5d ion's spin.", "The remaining notes are on the crystal's structure and ground state.", "Without a U, r²SCAN can turn an insulating oxide or halide with moments into a metal.", "r²SCAN can give a metal moments that are too large, or that the real one lacks, and can choose the wrong order."], "caution": "Some of these results are doubtful; see the notes after them.", "structure": {"cell": {"a": 13.613, "b": 3.939, "c": 9.494, "beta": 132.93}, "sites": [["La", "4i", 0.2488, 0, 0.8387], ["La", "4i", 0.4156, 0, 0.6133], ["Ir", "2a", 0, 0, 0], ["O", "2b", 0, 0.5, 0], ["O", "4i", 0.0911, 0, 0.895], ["O", "4i", 0.2044, 0, 0.5563], ["O", "4i", 0.3736, 0, 0.3107]], "relaxed_in": "r²SCAN", "starting_structure": "a calculated one from the Alexandria database"}, "values": {"band_gap_eV": 0.0, "gap_of_one_spin_eV": 2.87, "sizes_of_the_largest_moments_within_atomic_spheres_μB": {"Ir": 0.53, "O": 0.22}}, "ground_state": {"method": "r²SCAN", "program": "dft", "energy_above_hull_meV_per_atom": 60, "band_gap_eV": 0.0, "band_gap_with_spin_orbit_eV": 0.0, "magnetic_order": "ferromagnetic", "kind_of_order_is_decided_in_this_method": false}, "notes_on_the_results": {"notes": ["It is a half-metal in HSE06: the majority spin has a gap of 2.87 eV, with the Fermi level about 0.8 eV above the gap's lower edge.", "HSE06's state is the lower of two that were found with the d or f orbitals filled differently, by 6 meV per atom.", "In r²SCAN it isn't a half-metal.", "HSE06's run for the gap ends with other moments than the ground state's: the net moment per formula unit goes from 0.33 to 1.00 μB.", "The remaining notes are on the crystal's structure and ground state.", "The magnetic order is undecided, since the lowest states are too close to rank with confidence.", "The ground state's Fermi level lies about 0.6 eV below a gap of about 1.1 eV, with 1 hole between them for every 12 atoms.", "Spin–orbit coupling takes the ground state's largest spin moment from 0.27 to 0.12 μB."]}, "run_times": {"this_property": ["HSE06 single point with band energies, 2 runs (12 atoms, 81 k-points, bands at 13 k-points, spin-polarised): 7.4 to 8.2 min each on 16 vCPUs (AMD EPYC).", "PBEsol+U single point, 4 runs (12 atoms, 24 k-points, spin-polarised): 7 to 13 s each on 4 vCPUs (AMD EPYC), summing to 38 s.", "PBEsol+U search for the lowest filling of the orbitals (12 atoms, 24 k-points, spin-polarised, light settings): 40 s on 4 vCPUs (AMD EPYC).", "Together these used 4.2 vCPU-hours."]}}